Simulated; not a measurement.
{"film": "amorphous In–Ga oxide (In:Ga = 1:1)", "defect": "one H in an oxygen vacancy", "method": "Plane-wave PAW DFT in VASP 6.6.1, with the potentials In_d, Ga_d_GW, Zn, O and H, at 450 eV, in a periodic amorphous cell of about 72 metal atoms, made self-consistent at the one k-point (¼, ¼, ¼). Each run begins with a rough one in PBEsol, which in a charged cell gives a BRMIX warning, as it starts from neutral atoms. Every run is a single point at a structure that r²SCAN relaxed in our DFT code, in a cell that a learned potential had quenched. A defect's structure is a minimum from a search about one site. It needn't be the lowest there, nor its charge the stable one. The cell has one defect for about 100 O, and a uniform background cancels any charge. Its O are matched to the perfect film's by the least movement, which also names any vacant site, and a distance from the defect is from the nearest of that site and its H. r²SCAN and LAK are meta-GGAs, and HSE06 is a screened hybrid. A shift is a core electron's binding energy, as XPS sees it, less its element's mean in the perfect cell. An initial-state shift has no hole, and is that of the depth of r²SCAN's 1s level, for the metals too. A shift with the hole comes from the cost in total energy of taking an electron from one atom's O 1s, In 3d, Ga 2p or Zn 2p shell and out of the cell, while the valence electrons relax, without spin, and the atoms and the other core electrons are held. That cost less the 1s level's depth is set against its mean over eight O, or two atoms of that metal, drawn at random from the perfect cell, and the difference is added to the initial-state shift. A defect's cell is aligned with the perfect one on the levels of the half of the atoms that lie furthest from the defect. The atoms described are any hydroxyl's O, the nearest metal to any H on metal and, where electrons are trapped, the nearby metal or pair of metals whose spheres gain most s electrons in r²SCAN. Beside an H, those must also match the metals that hold the electrons in our DFT code. If that leaves no O or no metal, the most changed one is added, which is that within 4 Å whose 1s level the defect moves most, up or down. In, Ga and Zn count as bonded to O within 2.65, 2.35 and 2.5 Å, and to H within 2.45, 2.2 and 2.25, and H to O within 1.3.", "film's_making": "The film is modelled by 8 cubic, periodic and stoichiometric cells of 180 atoms, with no surface and no hydrogen of their own. A learned potential cooled each from a melt, at 10 K/ps from 1,900 to 700 K, at no pressure. r²SCAN relaxed the cells to zero pressure, though a cube keeps a shear stress of about 1 GPa, and aged them: it put a vacancy (neutral, and +2) or a proton at each O, or a hydride beside each metal atom, relaxed, undid that and relaxed again, and kept any form that was over 0.04 eV lower with no O–O or metal–metal bond. A wider search can still find lower ones. A sputtered or ALD film isn't made so, and its structure may differ.", "known_errors": "An initial-state shift can have the wrong sign beside a defect: in our first 450 or so defects, r²SCAN's hole added 0.4 to 1.0 eV at a hydroxyl, and took 0.3 to 1.0 eV from a metal with trapped electrons, 0.2 ± 0.1 from a hydride's metal and 0.1 ± 0.2 from an O beside a vacancy. Beside a charged defect that was alone, with no free carriers, the shifts would be roughly 0.2 eV higher for each positive charge and lower for each negative one, which can be 100% of them, and that isn't added. The few drawn atoms leave the zero of the shifts with a hole unsure by about 0.04 eV, or 8% of a shift of 0.5 eV. In five defects' cells, a cutoff of 600 eV or four k-points moved r²SCAN's shifts by at most 0.01 eV, or 2% of their mean size. Between gases, such shifts were within about 5% of those of PySCF with all electrons, though each metal had only two or three gases. No larger cell was tried, and no second code has repeated a film.", "lab_check": "Against hydroxyls' measured O 1s shifts in eight crystalline hydroxides and oxyhydroxides, r²SCAN's were 14% (0.16 eV) off on average, mostly too small, which passes our bar of 25%. LAK's and HSE06's were 12% off. In amorphous InGaZnO₄, ZnGa₂O₄ and ZnAl₂O₄, seven separations of O 1s from a metal's line, less the same in that metal's own oxide, were 92% (0.23 eV) off in r²SCAN, which misses that bar, though the sources themselves scatter by 0.1 to 0.3 eV. The shifts of metal–metal bonds in GaSe and InSe had the right sign and were 33% too small, but are too few for a test. No shift at a vacancy or a hydride was checked.", "series": "XPS shifts: single H atoms in oxygen vacancies in amorphous In–Ga oxide (In:Ga = 1:1)", "cell": {"name": "cell 7, site 74", "atoms_with_no_defect": "In36 Ga36 O108", "side_Å": 13.26, "film's_density_g/cm³": 6.02}, "charge": "−1", "hydrogen_is": "H on metal", "metals_about_the_vacant_site_in_the_perfect_film": "In3Ga", "atoms_within_4_Å_of_the_defect_or_described_below,_by_their_numbers_in_this_cell,_xyz_in_Å": "the vacant site: 0.98 -0.20 -0.58; H 179: 0.00 0.00 0.00; Ga 64: 0.54 1.17 -1.11; In 6: -0.50 -2.07 0.16; In 25: 2.10 -0.29 -2.65; O 110: 0.21 0.74 2.26; In 21: 1.97 -0.24 1.62; O 74: 1.18 -2.08 1.27; O 174: 1.13 -2.29 -2.26; O 116: -1.06 1.68 -1.97; O 171: -2.32 -1.18 1.02; O 176: 3.27 1.14 0.58; In 2: -1.97 0.57 2.21; O 144: -1.73 -2.03 -1.42; O 163: 1.17 2.84 -0.16; O 85: -2.37 1.94 0.71; O 122: 3.13 1.64 -2.31; Ga 63: -2.69 1.68 -1.07; O 96: 3.69 -1.62 1.19; O 136: 4.18 -0.74 -2.00; Ga 39: 4.38 0.92 -1.04; Ga 55: -3.38 -1.54 -0.59; O 151: -3.53 0.09 -1.56; Ga 44: 2.68 2.85 1.08; O 120: 0.45 -0.61 -4.40; Ga 36: 1.65 -3.93 -1.58", "about_this_form": ["A wider search in r²SCAN has since found a lower form at this site and charge.", "In r²SCAN this form's highest filled level lies over the conduction edge or within 0.3 eV of it, so in a larger cell the band may take its electrons.", "Its H is bonded as at charge +1, and metals nearby trap the two further electrons. Except in Ga-rich films with no In, such forms nearly always lie over their site's form at +1 in HSE06, even with the Fermi level at the conduction edge."], "atoms": [{"line": "O 1s of atom 122", "is": "the most changed O within 4 Å", "neighbours_(and_how_many_O_each_metal_has)": "Ga at 1.81 Å (4 O), Ga at 1.92 Å (5 O), In at 2.22 Å (5 O)", "from_the_defect_Å": 3.31, "in_the_perfect_film": "Ga at 1.87 Å (4 O), Ga at 1.90 Å (4 O), In at 2.12 Å (6 O)", "moved_from_there_Å": 0.94, "initial-state_shift_in_r²SCAN_eV": -0.74, "of_which_the_change_from_the_perfect_film_eV": -1.18, "shift_with_the_hole_eV": {"r²SCAN": -0.79, "LAK": -0.81, "HSE06": -0.84}}, {"line": "Ga 2p of atom 64", "is": "a metal with a share of the trapped electrons", "neighbours": "O at 1.89 and 2.03 Å; H at 1.70 Å; nearest metal In at 2.64 Å", "from_the_defect_Å": 1.53, "in_the_perfect_film": "O at 1.85, 1.86, 1.88 and 1.90 Å; nearest metal In at 3.00 Å", "moved_from_there_Å": 0.43, "s_electrons_gained_in_r²SCAN": 0.15, "initial-state_shift_in_r²SCAN_eV": 0.48, "of_which_the_change_from_the_perfect_film_eV": -0.12, "shift_with_the_hole_eV": {"r²SCAN": -0.17, "LAK": -0.22, "HSE06": -0.18}}, {"line": "In 3d of atom 25", "is": "a metal with a share of the trapped electrons", "neighbours": "O at 2.14, 2.22, 2.23, 2.25 and 2.42 Å; nearest metal Ga at 2.64 Å", "from_the_defect_Å": 2.36, "in_the_perfect_film": "O at 2.10, 2.12, 2.12, 2.14, 2.30 and 2.34 Å; nearest metal Ga at 2.95 Å", "moved_from_there_Å": 0.32, "s_electrons_gained_in_r²SCAN": 0.12, "initial-state_shift_in_r²SCAN_eV": 0.03, "of_which_the_change_from_the_perfect_film_eV": -0.2, "shift_with_the_hole_eV": {"r²SCAN": -0.49, "LAK": -0.48, "HSE06": -0.55}}], "other_atoms_within_4_Å": {"columns": "the atom (and its neighbours), its distance from the defect in Å, its initial-state shift in r²SCAN, and the change in that from the perfect film, in eV", "rows": ["In 6 (5 O and 1 H, was 6 O) 2.14 0.24 0.03", "O 110 (In2Ga) 2.39 -0.28 0.08", "In 21 (5 O, was 6 O) 2.41 0.30 0.55", "O 74 (In2Ga) 2.64 0.18 0.44", "O 174 (InGa2) 2.68 0.16 -0.24", "O 116 (InGa2) 2.79 0.38 -0.28", "O 171 (In3Ga) 2.80 0.04 -0.01", "O 176 (InGa2) 2.89 0.55 -0.10", "In 2 (6 O) 3.02 -0.12 0.06", "O 144 (In2Ga) 3.02 -0.21 0.02", "O 163 (Ga3) 3.08 0.78 -0.31", "O 85 (In2Ga) 3.15 0.03 0.00", "Ga 63 (4 O) 3.35 -0.01 -0.15", "O 96 (In3) 3.53 -0.78 -0.02", "O 136 (In3Ga) 3.54 0.14 -0.50", "Ga 39 (5 O, was 4 O) 3.60 0.11 -0.36", "Ga 55 (5 O) 3.76 -0.25 -0.01", "O 151 (Ga3) 3.86 0.21 -0.14", "Ga 44 (4 O) 3.86 0.43 -0.16", "O 120 (In2Ga2) 3.87 0.25 -0.31", "Ga 36 (4 O) 3.92 -0.10 -0.10"]}, "initial-state_shifts_in_r²SCAN_of_the_cell's_107_O": {"mean_change_from_the_perfect_film_of_the_14_within_4_Å_eV": -0.18, "greatest_eV": {"here": 0.85, "at_the_same_sites_in_the_perfect_film": 1.08}, "number_over_+0.8_eV": {"here": 1, "at_the_same_sites_in_the_perfect_film": 2}}, "rough_addition_to_the_shifts_beside_the_defect_if_it_were_alone,_with_no_background_or_free_carriers,_as_a_point_charge_in_the_film's_calculated_static_permittivity_eV": -0.2, "mean_seconds_for_one_hole_on_16_vCPUs,_with_the_last_two_starting_from_r²SCAN's_orbitals": {"the start in PBEsol": 319, "r²SCAN": 514, "LAK": 662, "HSE06": 3208}, "run_times": ["r²SCAN ground state, with core levels and field gradients, in VASP, 2 runs (180 atoms): 663 to 809 s each on 16 vCPUs (AMD EPYC).", "single points with a core hole in r²SCAN, then LAK, then HSE06, in VASP, 3 runs (180 atoms): 3,829 to 5,338 s each on 16 vCPUs (AMD EPYC).", "LAK ground state, with core levels and field gradients, in VASP (180 atoms): 1,215 s on 16 vCPUs (AMD EPYC).", "HSE06 ground state, with core levels and field gradients, in VASP (180 atoms): 2,645 s on 16 vCPUs (Intel Xeon)."]}